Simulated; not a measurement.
{"formula": "Mg4Ni3Cu", "space_group": "P4/mmm", "property": "magnetic ground state among collinear orders", "method": {"name": "r²SCAN", "program": "dft", "known_error": "On metals of V to Ni other than oxides and halides in our tests, it told rightly whether a magnet has a net moment or is an antiferromagnet in 82 of 96, made strong magnets' net moments 14% too large on average, and gave moments to 13 of 22 that have no magnetic order. Its competing phases and elements may have used any of our builds. Put on one zero, their energies agreed within 0.13 meV per atom in nine of ten, but about one magnetic run in fifty ended in another state."}, "notes": ["The moments are spins alone, and a site's is that within a sphere whose radius is about 0.4 of its atom's shortest bond.", "A label such as Ni1 counts that element's sites, in the structure's order.", "Moments that are too large can reverse the polarisation's sign, as they do in iron.", "In our tests r²SCAN made most magnetic metals' net moments too large, a few by over half. A weak moment can be several times too large, and even a large one may not be real."], "caution": "Some of these results are doubtful; see the notes after them.", "values": {"magnetic_order": "ferromagnetic", "kind_of_order_is_decided_in_this_method": true, "net_moment_μB_per_formula_unit": 0.64, "magnetisation_T": 0.066, "site_moments_μB": {"Ni1": 0.41, "Ni2": 0.16, "Ni3": 0.26}, "spin_polarisation_at_fermi_level_percent": -5, "list_of_orders": [{"order": "parallel spins", "energy_meV_per_magnetic_atom": 0}, {"order": "spins opposed in all of the Ni1–Ni1 pairs at 4.32 Å, all of the Ni2–Ni2 pairs at 4.32 Å and none of the Ni1–Ni1 pairs at 6.06 Å (0.3 μB on only 2/3 of the Ni)", "energy_meV_per_magnetic_atom": 7.7}, {"order": "spins opposed in none of the Ni1–Ni1 pairs at 4.32 Å and all at 6.06 Å (0.3 μB on only 2/3 of the Ni)", "energy_meV_per_magnetic_atom": 10.8}]}, "structure": {"cell": {"a": 4.315, "c": 6.057}, "sites": [["Mg", "4i", 0, 0.5, 0.2462], ["Ni", "1a", 0, 0, 0], ["Ni", "1b", 0, 0, 0.5], ["Ni", "1c", 0.5, 0.5, 0], ["Cu", "1d", 0.5, 0.5, 0.5]], "relaxed_in": "r²SCAN", "starting_structure": "a calculated one from the Alexandria database"}, "ground_state": {"method": "r²SCAN", "program": "dft", "energy_above_hull_meV_per_atom": 64}, "notes_on_the_results": {"notes": ["By their coarse meshes of k-points, the list's energies can be several meV off.", "The polarisation is averaged over about 0.1 eV, and is negative since it favours the minority spin.", "DFT often gives a metal weak moments that the real one lacks, so this one's may not be real.", "This is the lowest state found from 13 collinear starts. The list's distances and energies, per magnetic atom, are from rougher runs with fewer k-points, on the structure relaxed from parallel spins. With the two compared states relaxed and with the full k-points, the best other state (spins opposed in all of the Ni1–Ni1 pairs at 4.32 Å and none at 6.06 Å) lies 4.5 meV per magnetic atom higher. The list leaves out further states, from +12.4 up. The atoms that count as magnetic here are 2/3 of the Ni."]}}